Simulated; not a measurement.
{"formula": "FeGe", "space_group": "P6/mmm", "property": "relaxed structure and ground state", "method": {"name": "revPBE+D3", "program": "dft", "in_general": "The crystal is relaxed with density functional theory in a plane-wave PAW code, using revPBE+D3, with spin. That is revPBE, a GGA functional, with the D3(BJ) correction for dispersion forces. DFT starts from a learned potential's guess (PET-MAD or PET-OMat) where that lies near the starting structure, and from the starting structure too where the guess goes far. A few collinear magnetic orders are tried wherever a moment survives, and the relaxation keeps the starting symmetry unless such an order lowers it. All this is at 0 K, for perfectly ordered crystals, without zero-point energy, spin–orbit coupling or a Hubbard U."}, "values": {"volume_Å3_per_atom": 13.85, "density_g_per_cm3": 7.7, "formation_energy_eV_per_atom": -0.187, "band_gap_eV": 0.0, "magnetic_order": "antiferromagnetic", "net_spin_moment_μB_per_formula_unit": 0.0, "largest_atomic_spin_moment_μB": 1.44}, "structure": {"cell": {"a": 4.905, "c": 3.99}, "sites": [["Fe", "3f", 0.5, 0, 0], ["Ge", "1a", 0, 0, 0], ["Ge", "2d", "1/3", "2/3", 0.5]], "relaxed_in": "revPBE+D3", "starting_structure": "a calculated one from the Materials Project", "before_relaxation": {"space_group": "P6/mmm", "cell": {"a": 4.998, "c": 4.116}, "sites": [["Fe", "3f", 0.5, 0, 0], ["Ge", "1a", 0, 0, 0], ["Ge", "2d", "1/3", "2/3", 0.5]]}}, "notes_on_the_results": {"notes": ["Relaxed FeGe: space group P6/mmm, 6 atoms in the primitive cell, 13.85 Å³ per atom, 7.70 g/cm³", "Neighbours: Fe has 6 Ge at 2.45 Å and 4 Fe at 2.45 Å. Ge1 has 6 Fe at 2.45 Å. Ge2 has 6 Fe at 2.45 Å and 3 Ge at 2.83 Å.", "Formation energy: −0.187 eV per atom, from ferromagnetic bcc Fe (space group Im-3m) and Ge (space group Fd-3m).", "Magnetism: antiferromagnetic, with no net moment. Spins are parallel out to 2.45 Å, and opposed in all of the Fe–Fe pairs at 3.99 Å and in none at 4.25 Å. The spins form alternating (001) layers, 4.0 Å apart. The moments within atomic spheres, whose radii are about 0.4 of each atom's shortest bond and so grow with it, are Fe ±1.44, Ge1 ±0.08 μB.", "This is the lowest state found from 14 collinear starts. On the structure relaxed from parallel spins, rougher runs with fewer k-points give the states these energies in meV per Fe, by the share of Fe–Fe pairs that are opposed: this order (none at 2.45 Å and all at 3.99 Å), −9.6; parallel, 0; 1/3 at 2.45 Å and all at 3.99 Å, +80; 1/3 at 2.45 Å and none at 3.99 Å, +88. With the full k-points, and relaxed only where that promised a gain, this state lies 10.7 meV per Fe below parallel spins. Relaxing this order promised next to no gain, so its structure is the one to which the parallel start relaxed. The list leaves out further states, from +144 up.", "Band gap (revPBE+D3): none, so it is a metal. The density of states at the Fermi level, averaged over about 0.1 eV, is 0.72 per eV per atom."]}, "run_times": {"this_calculation": ["revPBE+D3 single point, 21 runs: from 4 s (6 atoms, 441 k-points, light settings) to 34 s (12 atoms, 288 k-points, spin-polarised, light settings) on 4 vCPUs (AMD EPYC), summing to 4.0 min.", "revPBE+D3 single point (12 atoms, 600 k-points, spin-polarised): 18 s on 16 vCPUs (AMD EPYC).", "revPBE+D3 relaxation (6 atoms, 576 k-points, spin-polarised, 5 steps): 19 s on 4 vCPUs (AMD EPYC).", "revPBE+D3 relaxation, 2 runs (12 atoms, spin-polarised): 20 s (256 k-points, 7 steps) and 36 s (252 k-points, 6 steps) on 16 vCPUs.", "revPBE+D3 single point, 2 runs (spin-polarised, light settings): 12 s (6 atoms, 441 k-points) and 32 s (12 atoms, 245 k-points) on 4 vCPUs (AMD EPYC).", "revPBE+D3 single point (12 atoms, 245 k-points, spin-polarised, light settings): 43 s on 16 vCPUs (AMD EPYC).", "revPBE+D3 single point with band energies (12 atoms, 700 k-points, bands at 138 k-points, spin-polarised): 17 s on 16 vCPUs (Intel Xeon).", "s-dftd3, D3 dispersion energies at several volumes (6 atoms): 2 s on 4 vCPUs (AMD EPYC).", "Together these used 56 vCPU-minutes."]}}